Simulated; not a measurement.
{"fragment": "SiH2Cl2", "formula": "SiH2Cl2", "covered_by": "Ni*, 9 in the cell, or 7.8 a nm²", "face": "NiSi(111)", "about": "Part of a network of reactions for the thermal atomic layer deposition of NiSi on itself. The slab was cut from the crystal at rev-vdW-DF2's lattice (a = 5.156, b = 3.364, c = 5.600 Å), and is 8.2 Å thick, with its lowest 57% of atoms held and Ni and Si outermost. In rev-vdW-DF2 it had the lowest surface energy, by only 1 to 3%, of 39 endings of 9 low-index faces that aren't polar, each in its smallest cell, at chemical potentials midway between those of the film's equilibria with its two neighbouring solids. In rev-vdW-DF2's tests of this slab with Cl, CO and an adatom, a finer k-mesh than the energies' moved an energy of adsorption by up to 0.01 eV (0.8%), a wider cell (where the site was the same) by 0.009 eV (0.7%), and more held layers by 0.03 eV (2.3%), where the percentages are of those energies' mean size.", "method": "Plane-wave PAW DFT in our DFT code. rev-vdW-DF2 made the structures and vibrations, from starts that learned potentials proposed, and r²SCAN+rVV10, optB88-vdW and RPBE are single points on those structures. optB88-vdW is close kin to rev-vdW-DF2, so their agreement shows little. RPBE has no dispersion, so it binds large fragments too weakly, to the slab and to each other. A star marks what is adsorbed. Energies are electronic, with no zero-point energy unless they say so. PET-MAD ran with D3 dispersion. The slab is Ni42Si48, with its lowest 51 atoms held, in a cell of 1.16 nm² by 25 Å, with a dipole correction. Its k-mesh is 2×2 shifted for structures and 3×3 shifted for energies, which are extrapolated from a Gaussian smearing of 0.2 eV. Each energy had a search for lower electronic states. rev-vdW-DF2's also tested for a magnet, and the other methods have spin only where it found one. But r²SCAN+rVV10, which favours magnets, was tried with spin on this layer in any case. In a bond or a structure the slab's atoms are marked (s) and the layer's (l), and z is from the slab's highest atom under the layer alone. Atoms count as bonded within 1.22 times the sum of their covalent radii plus 0.1 Å, and hollows of different stacking aren't told apart. Wavenumbers are with the slab held still, so by the reduced mass the stretch of a bond to one of its atoms is too low, by up to about half where that atom is much the lighter. The layer is held still too, so the stretch of a heavy atom's bond to one of its light atoms can be several times too low. The layer serves as the surface. Its atoms stay near their places in the lowest arrangement found in which all touch the slab, and none of the slab's moves by over about 1.8 Å. Each energy is taken against that layer alone. Whatever the equation names is added to the whole layer. Whether such a layer would form, or last at a process's temperature, isn't tested here.", "the_layer_alone_in_rev-vdW-DF2": {"copies_by_their_bonds": {"Ni to 1 Ni and 3 Si": 6, "Ni to 2 Ni and 3 Si": 3}, "contacts_of_bonding_length_between_copies": {"Ni–Ni": 9}}, "known_errors": ["Against 9 binding energies of H, O and small molecules on Ru, Rh and Ir, derived from measurements, the mean absolute error was 0.33 eV (29% of the mean size) in rev-vdW-DF2, 0.49 (43%) in r²SCAN+rVV10, 0.33 (29%) in optB88-vdW and 0.29 (25%) in RPBE. In rev-vdW-DF2, all of them were too strong. RPBE's error is mostly that of NH₃ and two alkanes, which it binds too weakly or not at all. In rev-vdW-DF2, 7 differences between them of over 0.2 eV (0.61 on average) were 25% off, and 100% had the right sign. So rev-vdW-DF2 missed our pass mark (0.2 eV and 25%, with differences under 50% off and 85% right in sign). Trends between faces are barely tested. No measured case had a halogen, a precursor or a large ligand, or was on Mo or a compound.", "That check is of clean faces. Among spectators only two values were checked, water's binding among O on Ru and CO's barrier to burning among O on Rh (with 0.44 of a layer, against the measured 0.5), and the mean absolute error was 0.18 eV (20% of the mean size) in rev-vdW-DF2, 0.33 (37%) in r²SCAN+rVV10, 0.18 (21%) in optB88-vdW and 0.27 (30%) in RPBE. These are too few for a pass.", "A lower arrangement may exist. A fragment that is no step's reactant has seldom had such a start.", "Of 161 random states and tops on covered faces, a search twice as long from another seed found one lower by over 0.1 eV for 29 (18%), by 1.12 eV at most, and only a higher one for 25. It found one for 1 of the 2 that had none.", "In 14 random cases with no spin in the narrower cells, VASP's r²SCAN+rVV10 gave the saddles' heights over their two ends within 0.008 eV of this program's on average (1.0% of their mean size), and 0.04 eV at worst."], "search": "The learned potential PET-MAD relaxed 112 starts, and then 64 changes to the lowest. The starts brought the free molecule down onto the layer, and as that could bond its centre to the surface, 48 more were docked. Another learned potential relaxed the lowest again, with more starts. DFT relaxed 3 of the proposed structures.", "reaction": "SiH2Cl2(g) → SiH2Cl2*", "its_energy_eV": {"covered": {"rev-vdW-DF2": -1.81, "r²SCAN+rVV10": -2.22, "optB88-vdW": -1.7, "RPBE": -0.92, "range": "1.30 eV, 78% of their mean size (0.52 eV without RPBE)", "signs": "agree"}, "clean": {"rev-vdW-DF2": -0.4, "r²SCAN+rVV10": -0.42, "optB88-vdW": -0.49, "RPBE": 0.21}}, "rise_from_the_clean_face_eV": {"rev-vdW-DF2": -1.41, "r²SCAN+rVV10": -1.8, "optB88-vdW": -1.22, "RPBE": -1.12, "range": "0.68 eV, 49% of their mean size (0.58 eV without RPBE)", "signs": "agree"}, "in_rev-vdW-DF2": {"bonded": "Cl to 1 Ni; Si to 2 Ni; H to 1 Ni (×2)", "bonded_on_the_clean_face": "no bond to the slab", "bonds_to_the_slab_Å": {"Cl1–Ni(l)": [2.57], "Si2–Ni(l)": [2.2, 2.26], "H3–Ni(l)": [1.55], "H4–Ni(l)": [1.65]}, "own_bonds_Å": {"Cl1–Si2": 2.16, "Si2–H3": 1.78, "Si2–H4": 1.67, "Si2–Cl5": 2.06}, "bader_charge_e": -0.13, "bader_charges_e": {"Cl1": -0.69, "Si2": 2.1, "H3": -0.33, "H4": -0.49, "Cl5": -0.73}, "work_function_eV": {"the_layer_alone": 4.85, "with_it": 5.08}, "wavenumbers_cm-1": "39 64 68 119 129 224 281 405 484 517 554 807 1094 1469 1716", "structure_Å": "Cl1 0.00 0.00 2.81; Si2 0.50 -2.09 2.61; H3 2.24 -1.79 2.38; H4 -0.95 -2.83 2.27; Cl5 0.76 -2.79 4.53; Ni(l) 1.07 0.42 0.51; Ni(l) -0.27 -3.23 0.82; Ni(l) 1.86 -1.91 0.89"}, "notes": ["SiH2Cl2* is bound differently on the clean face (no bond to the slab), so the two faces' values are of unlike states."], "doubts": ["Some of these results are doubtful; see the notes after them."], "notes_on_the_results": {"doubts": ["SiH2Cl2* has a pose 0.26 eV lower in rev-vdW-DF2 that counts as broken, though its Si–Cl distance is only 2.73 Å, so its energy depends on where a bond is taken to end.", "In rev-vdW-DF2 2 of 3 starts of SiH2Cl2* didn't stay as they were. The lowest of those became SiH2Cl* + Cl*, 0.26 eV below the given state, which may be short-lived.", "On PET-MAD 89 of 112 starts of SiH2Cl2* broke up, so it may split as it lands. Its state is only the lowest that stayed whole."]}, "run_times": ["a search for a fragment's layers with the learned potential PET-MAD (117 atoms): 2,787 s on 16 vCPUs (AMD EPYC).", "anneals by molecular dynamics, and relaxations with a learned potential, and not DFT (99 atoms): 106 s on one shared H100.", "relaxations with a learned potential, and not DFT, 2 runs (99 to 104 atoms): 1 to 25 s each on one shared H100.", "rev-vdW-DF2 relaxation of a slab in our DFT code, 8 runs (99 to 104 atoms): 68 to 243 s each on 16 vCPUs (AMD EPYC).", "rev-vdW-DF2 single point on a slab in our DFT code, with a search for lower electronic states, 3 runs (99 to 104 atoms): 52 to 664 s each on 16 vCPUs (AMD EPYC, Intel Xeon).", "a search for a fragment's poses with the learned potential PET-MAD (104 atoms): 856 s on 16 vCPUs (AMD EPYC).", "r²SCAN+rVV10 single point on a slab in our DFT code, with a search for lower electronic states, 3 runs (99 to 104 atoms): 136 to 349 s each on 16 vCPUs (AMD EPYC, Intel Xeon).", "optB88-vdW single point on a slab in our DFT code, with a search for lower electronic states, 2 runs (99 to 104 atoms): 61 to 77 s each on 16 vCPUs (AMD EPYC, Intel Xeon).", "RPBE single point on a slab in our DFT code, with a search for lower electronic states, 2 runs (99 to 104 atoms): 71 to 108 s each on 16 vCPUs (AMD EPYC, Intel Xeon).", "rev-vdW-DF2 force constants of an adsorbate by finite differences in our DFT code (104 atoms): 575 s on 16 vCPUs (AMD EPYC).", "r²SCAN+rVV10 single point on a slab in our DFT code, with a search for lower electronic states (104 atoms): 253 s on 32 vCPUs (AMD EPYC)."]}